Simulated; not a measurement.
{"step": "SiBr2Cl2* → SiBrCl2* + Br*", "face": "HfSi(210)", "about": "Part of a network of reactions for the thermal atomic layer deposition of HfSi on itself. The slab was cut from the crystal at rev-vdW-DF2's lattice (a = 6.878, b = 3.778, c = 5.234 Å), and is 6.0 Å thick, with its lowest 42% of atoms held and Si outermost. In rev-vdW-DF2 it had the lowest surface energy of 39 endings of 9 low-index faces that aren't polar, each in its smallest cell, at chemical potentials midway between those of the film's equilibria with its two neighbouring solids. In rev-vdW-DF2's tests of this slab with Cl, CO and an adatom, a finer k-mesh than the energies' moved an energy of adsorption by up to 0.004 eV (0.2%), a wider cell (where the site was the same) by 0.009 eV (0.5%), and more held layers by 0.07 eV (4.1%), where the percentages are of those energies' mean size.", "method": "Plane-wave PAW DFT in our DFT code. rev-vdW-DF2 made the structures and vibrations, from starts that learned potentials proposed, and r²SCAN+rVV10, optB88-vdW and RPBE are single points on those structures. optB88-vdW is close kin to rev-vdW-DF2, so their agreement shows little, and RPBE has no dispersion, so it binds large fragments too weakly. A star marks what is adsorbed. Each fragment is alone in its cell on a clean face, where a film that grows is crowded and rough. Energies are electronic, with no zero-point energy unless they say so. The slab is Hf24Si24, with its lowest 20 atoms held, in a cell of 1.07 nm² by 25 Å, with a dipole correction. Its k-mesh is 2×2 shifted for structures and 3×3 for energies, which are extrapolated from a Gaussian smearing of 0.2 eV. Each energy had a search for lower electronic states. rev-vdW-DF2's also tested for a magnet, and the other methods have spin only where it found one. Wavenumbers are with the slab held still, so by the reduced mass the stretch of a bond to one of its atoms is too low, by up to about half where that atom is much the lighter. Reactants and products are each at their lowest found, and apart, from runs that aren't among those timed here. For a metal complex that any cycle doses, a whole silane, H2, O2, O3 and N2O, that is only among the forms in which it lands from the gas. Free molecules and solids were relaxed in rev-vdW-DF2 too, in cells and meshes of their own, and each method has one cutoff for them and the slab. Atoms count as bonded within 1.22 times the sum of their covalent radii plus 0.1 Å, and hollows of different stacking aren't told apart.", "search": "The learned potential PET-MAD began 18 scans and 40 guesses with the bonds half made, and refined the lowest, which it also tried at 24 other places. Another learned potential climbed from 32 copies of the lowest tops. DFT tried 4 of the lowest paths, and a lower one may exist. Moves between sites and conformers are taken to be faster than the step. One calculator jumped between all these structures, which is the likely cause of any warning on its trajectory's energy.", "known_errors": ["Against 15 barriers of small molecules on Ru, Rh, Ir and NiAl, derived from measurements (three are those of functionals that match molecular beams, one of them RPBE), the mean absolute error was 0.41 eV (46% of the mean size) in rev-vdW-DF2, 0.50 (55%) in r²SCAN+rVV10, 0.35 (39%) in optB88-vdW and 0.16 (18%) in RPBE. On average rev-vdW-DF2 put the 7 from the gas 0.56 eV (77%) too low, the 5 splittings on the surface 0.29 eV (31%) too low and the 3 recombinations 0.28 eV (22%) too high. In rev-vdW-DF2, 29 differences between them of over 0.2 eV (0.87 on average) were 58% off, and 86% had the right sign. So rev-vdW-DF2 missed our pass mark (0.2 eV and 25%, with differences under 50% off and 85% right in sign). RPBE met it. Trends between faces are barely tested. No measured case had a halogen, a precursor or a large ligand, or was on Mo or a silicide.", "A random 162 steps were searched again on PET-MAD alone, about three times as hard and from another seed. In rev-vdW-DF2 its top was over 0.1 eV lower (about 14% of a typical barrier) in 24, and that much higher in 11. Only 10 of the lower ones were converged saddles that lead to the products, and those were at most 0.5 eV lower.", "As a test of the program alone, VASP made r²SCAN+rVV10 single points on the same structures for 1099 steps of smaller fragments without spin. Its barriers differed from our DFT code's by a mean 0.004 eV (0.6% of their mean size), and by at most 0.03."], "outcome": "The top is a saddle that was converged on DFT's forces, with a negative curvature along its mode. DFT relaxations from its two sides gave the structures before and after it. Those could stop at 0.05 eV/Å, so either may be a shelf and no true minimum.", "top_above_the_reactants_eV": {"rev-vdW-DF2": 0.17, "r²SCAN+rVV10": 0.28, "optB88-vdW": 0.18, "RPBE": 0.3, "range": "0.13 eV, 56% of their mean size (0.11 eV without RPBE)"}, "top_above_the_free_molecule_eV": {"rev-vdW-DF2": -0.67, "r²SCAN+rVV10": -0.56, "optB88-vdW": -0.74, "RPBE": 0.43, "range": "1.17 eV, 195% of their mean size (0.18 eV without RPBE)", "signs": "differ, but only by RPBE's"}, "reaction_energy_eV": {"rev-vdW-DF2": -2.31, "r²SCAN+rVV10": -2.26, "optB88-vdW": -2.34, "RPBE": -1.99, "range": "0.35 eV, 16% of their mean size (0.08 eV without RPBE)", "signs": "agree"}, "rates": {"about": "By transition-state theory, at kT/h over the highest in free energy of the top and the two sides, with no tunnelling, diffusion or count of equivalent paths. Where two fragments meet, a constant is per site, and is to be multiplied by both coverages. The adsorbate's atoms vibrate harmonically on a rigid slab, with imaginary modes and those under 50 cm⁻¹ raised to that, which understates the entropy of what is loosely bound.", "°C": [200, 300, 400], "forward": {"rev-vdW-DF2_zero_point_change_to_the_top_eV": -0.02, "rev-vdW-DF2_prefactor_over_the_top_at_300_°C_per_s": "4.5e+12", "log10_rate_constant_per_s": {"rev-vdW-DF2": [11.1, 11.4, 11.6], "r²SCAN+rVV10": [9.9, 10.4, 10.8], "optB88-vdW": [11.0, 11.3, 11.5], "RPBE": [9.6, 10.2, 10.6], "range": [1.5, 1.2, 1.0], "range_without_RPBE": [1.2, 1.0, 0.8]}}, "backward": {"rev-vdW-DF2_zero_point_change_to_the_top_eV": 0.0, "rev-vdW-DF2_prefactor_over_the_top_at_300_°C_per_s": "3.5e+12", "log10_rate_constant_per_s": {"rev-vdW-DF2": [-13.9, -9.3, -6.0], "r²SCAN+rVV10": [-14.5, -9.8, -6.5], "optB88-vdW": [-14.3, -9.6, -6.3], "RPBE": [-11.9, -7.7, -4.7], "range": [2.6, 2.1, 1.8], "range_without_RPBE": [0.6, 0.5, 0.5]}}, "from_the_gas": {"about": "Of an ideal gas that is trapped at every collision, and then either leaves or takes this step, on 15 sites a nm².", "collisions_per_site_and_s_at_10_Pa": [5000.0, 4600.0, 4200.0], "log10_chance_per_collision": {"rev-vdW-DF2": [0.0, 0.0, -0.1], "r²SCAN+rVV10": [0.0, -0.1, -0.3], "optB88-vdW": [0.0, 0.0, 0.0], "RPBE": [-9.2, -8.2, -7.5], "range": [9.2, 8.2, 7.5], "range_without_RPBE": [0.0, 0.1, 0.3]}}}, "in_rev-vdW-DF2": {"apart": {"SiBr2Cl2*": "Br to 1 Hf (×2)", "Br*": "Br to 1 Hf", "SiBrCl2*": "Cl to 1 Hf; Si to 1 Hf; Br to 1 Hf"}, "along_the_path": {"before": {"eV_against_the_top_on_the_structures_mesh": -0.16, "parting_Si2–Br5_Å": 2.29, "bonded": "Br to 1 Hf (×2)"}, "top": {"eV_against_the_top_on_the_structures_mesh": 0.0, "parting_Si2–Br5_Å": 2.36, "bonded": "Br to 1 Hf (×2)"}, "after": {"eV_against_the_top_on_the_structures_mesh": -1.5, "parting_Si2–Br5_Å": 3.76, "bonded": "Cl to 1 Hf; Si to 1 Si; Br to 1 Hf (×2)"}}, "at_the_top": {"bonds_to_the_slab_Å": {"Br4–Hf(s)": [2.94], "Br5–Hf(s)": [2.78]}, "own_bonds_Å": {"Cl1–Si2": 2.09, "Si2–Cl3": 2.08, "Si2–Br4": 2.35, "Si2–Br5": 2.36}, "bader_charge_e": -0.41, "bader_charges_e": {"Cl1": -0.72, "Si2": 2.17, "Cl3": -0.71, "Br4": -0.57, "Br5": -0.57}, "work_function_eV": {"clean": 4.4, "with_it": 4.62}, "d_band_centre_of_the_bonded_atoms_when_clean_eV": 1.42, "largest_move_of_a_slab_atom_Å": 0.08, "wavenumbers_cm-1": "74i 26 34 40 52 57 90 97 119 135 141 205 362 473 495", "structure_Å": "Cl1 0.00 0.00 3.26; Si2 -0.77 -1.93 3.03; Cl3 -0.90 -2.56 5.00; Br4 0.50 -3.67 2.11; Br5 -3.04 -2.16 2.42; Hf(s) 0.16 -3.64 -0.81; Hf(s) -2.88 -2.25 -0.36"}}, "notes": ["SiBr2Cl2* is taken as it lands from the gas, with no full bond from its Si to the slab. A form with one may be much lower, and may be the one in which it lands on another face.", "In RPBE the reactant lies above the free molecule at this structure, so that method's rates here mean little."], "run_times": ["a search for a fragment's poses with the learned potential PET-MAD (53 atoms): 382 s on 16 vCPUs (Intel Xeon).", "a search for a step's saddles with the learned potential PET-MAD (53 atoms): 1,340 s on 16 vCPUs (Intel Xeon).", "rev-vdW-DF2 search for a saddle and its ends in our DFT code, with the learned potential PET-MAD choosing the steps, 2 runs (53 atoms): 546 to 671 s each on 16 vCPUs (Intel Xeon).", "rev-vdW-DF2 relaxation of a slab in our DFT code (48 atoms): 69 s on 16 vCPUs (Intel Xeon).", "rev-vdW-DF2 single point on a slab in our DFT code, with a search for lower electronic states, 3 runs (48 to 53 atoms): 46 to 207 s each on 16 vCPUs (AMD EPYC).", "r²SCAN+rVV10 single point on a slab in our DFT code, with a search for lower electronic states, 2 runs (48 to 53 atoms): 94 to 291 s each on 16 vCPUs (AMD EPYC, Intel Xeon).", "optB88-vdW single point on a slab in our DFT code, with a search for lower electronic states, 2 runs (48 to 53 atoms): 55 to 77 s each on 16 vCPUs (Intel Xeon).", "RPBE single point on a slab in our DFT code, with a search for lower electronic states, 2 runs (48 to 53 atoms): 29 to 33 s each on 16 vCPUs (AMD EPYC).", "searches for saddles and their ends with a learned potential, and not DFT (53 atoms): 24 s on one shared H100.", "rev-vdW-DF2 force constants of an adsorbate by finite differences in our DFT code (53 atoms): 551 s on 16 vCPUs (AMD EPYC)."]}